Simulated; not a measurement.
{"material": "A free film of monoclinic (P2₁/c) Hf0.5Zr0.5O2 with (011) faces, 8 layers of cations thick, at +3% biaxial strain, bare", "series": ["A free film of monoclinic (P2₁/c) Hf0.5Zr0.5O2 with (011) faces, 8 layers of cations thick, bare. What changes is the strain.", "A free film of a compound in the phase monoclinic (P2₁/c) with (011) faces, 8 layers of cations thick, at +3% biaxial strain, bare. What changes is the compound.", "A free film of Hf0.5Zr0.5O2 with faces that come from the fluorite cube's {110}, 8 layers of cations thick, at +3% biaxial strain, bare. What changes is the phase and its face."], "method": "Plane-wave PAW DFT in VASP 6.6.1, with static nuclei and a 600 eV cutoff, on a neutral periodic film of Zr8Hf8O32 with 14 Å of vacuum and a dipole correction. It was cut from the crystal's r²SCAN+rVV10 structure (indexed on a cell of 5.107, 5.209 and 5.268 Å at 90.0°, 99.2° and 90.0°), with a face of 5.260 × 7.631 Å at 83.5°. Hf and Zr fill alternate planes, which cross the film. Energies are on a 3×1 k-mesh that is shifted off Γ. Levels are on a 2×2 one with Γ, which can miss a band's edge, and so are HSE06's energies, as differences from r²SCAN+rVV10's. One-shot HSE06 is HSE06's energy and levels on r²SCAN+rVV10's orbitals, without self-consistency. There is no vibrational energy, substrate or electrode. The learned potential PET-MAD, with an electrostatic term of ours, relaxed 494 arrangements of a face on 1 cut between the layers of cations, with the inside held, and then 10 whole films. It also relaxed 7 starts made from the forms that like films take at another thickness or strain, in a smaller cell or in a like compound, or from its own with Hf and Zr exchanged. With steps from PET-MAD, r²SCAN+rVV10 relaxed 1 structure. No larger cell was searched, and no other phase unless this film or a like one fell into it. Every atom was free, with no symmetry. The other functionals' values are single points on that structure and on its crystal's. By our own marks, a film keeps its phase if at most a twentieth of its middle layers' bonds break, as few are new, and as vectors they lie within 0.42 Å of the crystal's on average. A bond that moves by over 1.2 Å counts as broken.", "known_errors": ["r²SCAN+rVV10's bare surface energies, as means over Wulff shapes, against 17 measured on oxides, nearly all by calorimetry on powders: 28% off on average (our mark is 25%), and 7 are too large in size; the changes between them are 79% off (mark 50%), and 37 of 49 go the right way. This missed our marks. The measurements disagree too: monoclinic ZrO2 has 3.45 J/m² by its heat of solution (Radha et al., 2009), and 1.93 by that of adsorbing water (Drazin and Castro, 2015).", "r²SCAN+rVV10's shifts of the outer atoms, against 18 from diffraction on TiO2, Al2O3, MgO and ZnO: 64% off on average (our mark is 40%), and 12 are too large in size; 16 of 18 have the right sign. This missed our marks.", "The crystals' ionisation energies in HSE06, one-shot or self-consistent, against 9 from photoemission on oxides and GaN: 7% off on average (our mark is 10%), and 3 are too large in size; the changes between them are 71% off (mark 50%), and 24 of 27 go the right way. This missed our marks.", "A search with twice the effort, from another seed, found a lower form, by over 0.02 J/m², in 0 of 40 bare films that keep their phase. The largest gain was 0.00 J/m², or 0% of their mean surface energy.", "The records give the forms so found, but a film with no such start may have missed as much.", "In PBEsol, Quantum ESPRESSO's energies for each area differ from VASP's by 1.1% on average, in 82 of our bare films.", "On average over the 306 of our bare Hf0.5Zr0.5O2 films that had both, one-shot HSE06 differs from self-consistent HSE06 by 0.2% in the energy for each area, +0.05 eV (+0.6%) in the ionisation energy and +0.13 eV (+2.4%) in the gap."], "thickness_at_the_crystal's_density_nm": 1.44, "r²SCAN+rVV10_phase": "Of the 78 bonds that its middle has as cut, it has broken 0, and it has made 0 new. As vectors they lie 0.10 Å from the crystal's. The coordination there is 6.6. So it keeps its phase.", "energies": {"about": "The film's energy over that of its crystal under the same strain, for the area of its two faces, so it's their mean.", "surface_energy_J_per_m2": {"r²SCAN+rVV10": 1.748, "r²SCAN": 1.535, "PBEsol": 1.432, "LDA": 1.613, "one-shot HSE06": 1.407, "HSE06": 1.405, "spread_as_percent_of_the_main_value": 20}, "the_compound's_usual_phase": "monoclinic (P2₁/c)", "the_film's_energy_over_that_phase's_crystal_meV_per_cation": {"r²SCAN+rVV10": 602.6, "r²SCAN": 523.6, "PBEsol": 503.7, "LDA": 592.6, "one-shot HSE06": 490.2, "HSE06": 489.3}, "its_own_crystal's_part_of_that_meV_per_cation": {"r²SCAN+rVV10": 58.7, "r²SCAN": 46.0, "PBEsol": 58.2, "LDA": 90.7, "one-shot HSE06": 52.5, "HSE06": 52.0}}, "r²SCAN+rVV10_stress": {"about": "The film's stress beyond its crystal's, as the mean of its two faces. It's positive where a face would shrink, and x is along the cell's first axis.", "surface_stress_N_per_m": {"xx": -2.82, "yy": 0.94, "xy": 0.61}, "the_crystal's_own_GPa": {"xx": 9.28, "yy": 8.43, "xy": -1.05}}, "levels_eV": {"the_top's_vacuum_over_the_bottom's": {"r²SCAN+rVV10": 0.07, "r²SCAN": 0.07, "PBEsol": 0.07, "LDA": 0.06, "HSE06": 0.06}, "about_the_edges": "Against the vacuum beside each face. The film's own edges are its last filled and first empty levels, wherever in the film they lie. The crystal's edges are those of the bulk, placed by the mean potential at the middle layers' cations, so they leave out surface states and confinement.", "the_film's_own_edges": {"r²SCAN+rVV10": {"top": {"ionisation_energy": 6.35, "electron_affinity": 2.24}, "bottom": {"ionisation_energy": 6.27, "electron_affinity": 2.17}, "gap": 4.11}, "one-shot HSE06": {"top": {"ionisation_energy": 7.08, "electron_affinity": 1.8}, "bottom": {"ionisation_energy": 7.01, "electron_affinity": 1.73}, "gap": 5.28}, "HSE06": {"top": {"ionisation_energy": 7.01, "electron_affinity": 1.86}, "bottom": {"ionisation_energy": 6.95, "electron_affinity": 1.8}, "gap": 5.15}}, "the_crystal's_edges": {"r²SCAN+rVV10": {"top": {"ionisation_energy": 6.25, "electron_affinity": 2.04}, "bottom": {"ionisation_energy": 6.18, "electron_affinity": 1.96}, "gap": 4.21}, "one-shot HSE06": {"top": {"ionisation_energy": 6.98, "electron_affinity": 1.58}, "bottom": {"ionisation_energy": 6.9, "electron_affinity": 1.51}, "gap": 5.4}, "HSE06": {"top": {"ionisation_energy": 6.9, "electron_affinity": 1.6}, "bottom": {"ionisation_energy": 6.84, "electron_affinity": 1.54}, "gap": 5.3}}}, "r²SCAN+rVV10_structure": {"about": "Coordinations are Hoppe's effective ones, with their weighted bond lengths. An anion's charge is Bader's, with its hydrogens'. A face's anions are those down to 1.2 Å under its outer layer of cations.", "space_group_within_0.05_A": "P1", "its_cut_leaves_two_like_faces": true, "the_crystal": {"coordination": 6.6, "bond_A": 2.147, "bader_charge_e": 2.67, "anions": ["4 O on 3 cations at 2.10 Å, -1.31 e", "4 O on 4 cations at 2.22 Å, -1.36 e"]}, "layers_of_cations_from_the_top": {"coordination": [4.9, 6.3, 6.5, 6.6, 6.6, 6.6, 6.2, 5.0], "bond_A": [2.063, 2.138, 2.134, 2.148, 2.147, 2.139, 2.136, 2.068], "bader_charge_e": [2.59, 2.66, 2.67, 2.67, 2.67, 2.67, 2.66, 2.59]}, "spacings_between_them_A": [1.159, 2.291, 1.401, 2.18, 1.402, 2.304, 1.139], "their_changes_from_the_crystal's_percent": [-21.3, 7.9, -4.8, 2.6, -4.8, 8.5, -22.6], "each_face's_anions_and_any_foreign_ones_inside": {"top": ["1 O on 2 cations at 1.97 Å, -1.21 e", "4 O on 3 cations at 2.14 Å, -1.33 e"], "bottom": ["1 O on 2 cations at 1.98 Å, -1.21 e", "4 O on 3 cations at 2.14 Å, -1.33 e"]}, "cell_A": [[5.26, 0.0, 0.0], [0.867, 7.582, 0.0], [0.0, 0.0, 27.2]], "fractional_positions": {"O": "0.2091 0.4354 0.7435; 0.7619 0.0431 0.7332; 0.6932 0.5843 0.7276; 0.3069 0.0876 0.7084; 0.1969 0.7705 0.6955; 0.8451 0.3001 0.6684; 0.7408 0.8277 0.6583; 0.3631 0.3974 0.6547; 0.2726 0.9591 0.6100; 0.8905 0.5549 0.6049; 0.8004 0.0886 0.5963; 0.4262 0.6012 0.5727; 0.3134 0.2806 0.5598; 0.9302 0.8089 0.5352; 0.8462 0.3333 0.5295; 0.4508 0.9253 0.5215; 0.3689 0.4747 0.4777; 0.9777 0.0670 0.4717; 0.8927 0.5953 0.4648; 0.5157 0.1163 0.4402; 0.4031 0.7946 0.4274; 0.0234 0.3167 0.4035; 0.9360 0.8425 0.3968; 0.5481 0.4419 0.3893; 0.4598 0.0023 0.3456; 0.0809 0.5730 0.3416; 0.9773 0.1028 0.3322; 0.6325 0.6224 0.3030; 0.5171 0.3076 0.2927; 0.1377 0.8211 0.2729; 0.0628 0.3510 0.2676; 0.6122 0.9629 0.2565", "Zr": "0.5211 0.3029 0.7188; 0.0069 0.0263 0.6676; 0.6162 0.8139 0.5851; 0.1079 0.5308 0.5351; 0.7090 0.3272 0.4550; 0.1944 0.0416 0.4024; 0.7986 0.8571 0.3145; 0.2853 0.5553 0.2810", "Hf": "0.5391 0.8424 0.7184; 0.0245 0.5427 0.6844; 0.6295 0.3577 0.5984; 0.1132 0.0741 0.5454; 0.7169 0.8693 0.4652; 0.2046 0.5876 0.4147; 0.8163 0.3745 0.3332; 0.3006 0.0978 0.2830"}}, "run_times": ["a crystal's r²SCAN+rVV10 relaxation in VASP, with steps from PET-MAD, 2 runs (12 atoms): 255 to 923 s each on 16 vCPUs (AMD EPYC).", "a search of the faces with the learned potential PET-MAD, 2 runs (48 atoms): 203 to 359 s each on 16 vCPUs (AMD EPYC, Intel Xeon).", "a film's r²SCAN+rVV10 relaxation in VASP, with steps from PET-MAD (48 atoms): 1,133 s on 16 vCPUs (AMD EPYC).", "relaxations with the learned potential PET-MAD, 2 runs (48 atoms): 30 to 57 s each on 8 vCPUs (AMD EPYC).", "a film's single points in VASP, in r²SCAN+rVV10, r²SCAN, PBEsol and the LDA, with Bader's charges by critic2 (48 atoms): 832 s on 16 vCPUs (AMD EPYC).", "a film's one-shot HSE06 single point in VASP, after one in r²SCAN+rVV10 (48 atoms): 1,043 s on 16 vCPUs (AMD EPYC).", "a film's HSE06 single point in VASP, after one in r²SCAN+rVV10 (48 atoms): 7,693 s on 32 vCPUs (AMD EPYC).", "a crystal's single points in VASP, in r²SCAN+rVV10, r²SCAN, PBEsol and the LDA, with Bader's charges by critic2, 2 runs (12 atoms): 194 to 270 s each on 8 vCPUs (AMD EPYC, Intel Xeon).", "a crystal's one-shot HSE06 single point in VASP, after one in r²SCAN+rVV10, 3 runs (12 atoms): 210 to 333 s each on 8 vCPUs (AMD EPYC).", "a crystal's HSE06 single point in VASP, after one in r²SCAN+rVV10, 3 runs (12 atoms): 754 to 1,129 s each on 32 vCPUs (AMD EPYC, Intel Xeon).", "a crystal's single points in VASP, in r²SCAN+rVV10, r²SCAN, PBEsol and the LDA, with Bader's charges by critic2 (12 atoms): 322 s on 16 vCPUs (AMD EPYC)."]}